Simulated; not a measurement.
{"formula": "Ba2ZnBi2", "space_group": "Ibam", "property": "Seebeck coefficient against doping and temperature", "of": {"carriers": "holes"}, "method": {"name": "Boltzmann equation at a constant relaxation time, on r²SCAN's bands with spin–orbit coupling and without rVV10", "program": "The DFT code and BoltzTraP2 26.3.1", "known_error": "In our tests on six undoped semimetals at 300 K, it had the wrong sign in four, and missed the measured coefficients by 9 to 177 μV/K. In later tests with the DFT code on ScAs and WSi₂, whose bands overlap by over 1 eV, it had the right signs, and missed their small coefficients by up to 7 μV/K. Our only test on a doped crystal whose bands overlap by over 0.1 eV in r²SCAN was Cu₃SbSe₄, which is really a semiconductor, and there it missed measured coefficients by up to 340 μV/K."}, "notes": ["BoltzTraP2 interpolated the bands from 409 k-points that symmetry leaves distinct, and misses further points near the edges by about 1 meV.", "Each mass is that of one parabolic band with as many holes and the same conductivity or Seebeck coefficient. Those are of the holes alone, and count the undoped crystal's own among them.", "The values without an axis are for grains of all orientations side by side.", "While one sign of carrier conducts, the coefficient depends on how the relaxation time changes with energy, and not on its length. The second set of values has scattering in proportion to the density of states, which in doped crystals missed measurements by more, nearly always falling short, and sometimes had the wrong sign. Among undoped semimetals it had the measured sign in CoSi, NbP, NbAs, TaAs and ScAs, but on r²SCAN's bands not in Fe₂VAl.", "Doping only moves the Fermi level in the static crystal's bands, which is crude at 10²¹ per cm³. Phonon drag and polarons are left out, and whether the crystal can be so doped or so heated isn't calculated.", "The remaining notes are on the crystal's structure and ground state.", "Without spin–orbit coupling, the gap in r²SCAN+rVV10 of a compound of Pb, Bi or Po can be far wider than the real one, as it is in PbTe and Bi₂Te₃.", "With spin–orbit coupling a gap in r²SCAN+rVV10 is usually too narrow, so it needn't be nearer the real one than the gap without."], "caution": "Some of these results are doubtful; see the notes after them.", "structure": {"cell": {"a": 7.299, "b": 14.372, "c": 7.096}, "sites": [["Ba", "8j", 0.207, 0.3647, 0], ["Zn", "4a", 0, 0, 0.25], ["Bi", "8j", 0.2088, 0.1129, 0]], "relaxed_in": "r²SCAN+rVV10", "starting_structure": "a measured one from the Crystallography Open Database"}, "values": {"net_doping_per_cm3": [1e+18, 1e+19, 1e+20, 1e+21], "seebeck_coefficient_microvolt_per_K": {"300 K": [13, 17, 46, 20], "600 K": [20, 24, 58, 40], "900 K": [18, 21, 51, 57]}, "seebeck_coefficient_with_scattering_by_density_of_states_microvolt_per_K": {"300 K": [66, 67, 50, -3], "600 K": [58, 58, 53, -1], "900 K": [49, 50, 49, 5]}, "seebeck_coefficient_by_axis_microvolt_per_K": {"a": {"300 K": [40, 43, 57, 15], "600 K": [57, 60, 82, 30], "900 K": [52, 55, 78, 46]}, "b": {"300 K": [-28, -24, 22, 12], "600 K": [-34, -31, 7, 23], "900 K": [-41, -39, -12, 33]}, "c": {"300 K": [42, 45, 58, 27], "600 K": [52, 56, 83, 54], "900 K": [49, 53, 81, 75]}}, "conductivity_over_relaxation_time_1e18_per_ohm_m_s": {"300 K": [6.6, 6.6, 8.5, 41], "600 K": [9.3, 9.3, 11, 40], "900 K": [13, 13, 14, 39]}, "conductivity_over_relaxation_time_by_axis_1e18_per_ohm_m_s": {"a": {"300 K": [5.6, 5.7, 8.4, 45], "600 K": [8.2, 8.3, 11, 43], "900 K": [12, 12, 13, 40]}, "b": {"300 K": [8.2, 8.1, 8.3, 24], "600 K": [11, 11, 10, 23], "900 K": [14, 13, 13, 22]}, "c": {"300 K": [5.9, 6.1, 8.9, 55], "600 K": [8.9, 9.0, 11, 55], "900 K": [13, 13, 15, 54]}}, "undoped_seebeck_coefficient_microvolt_per_K": {"300 K": 12, "600 K": 20, "900 K": 18}, "undoped_seebeck_coefficient_with_scattering_by_density_of_states_microvolt_per_K": {"300 K": 65, "600 K": 58, "900 K": 49}, "undoped_seebeck_coefficient_by_axis_microvolt_per_K": {"a": {"300 K": 40, "600 K": 57, "900 K": 52}, "b": {"300 K": -28, "600 K": -35, "900 K": -42}, "c": {"300 K": 42, "600 K": 52, "900 K": 49}}, "undoped_conductivity_over_relaxation_time_1e18_per_ohm_m_s": {"300 K": 6.6, "600 K": 9.3, "900 K": 13}, "undoped_conductivity_over_relaxation_time_by_axis_1e18_per_ohm_m_s": {"a": {"300 K": 5.6, "600 K": 8.2, "900 K": 12}, "b": {"300 K": 8.2, "600 K": 11, "900 K": 14}, "c": {"300 K": 5.9, "600 K": 8.9, "900 K": 13}}, "undoped_carriers_of_each_sign_per_cm3": {"300 K": 5.9e+19, "600 K": 9e+19, "900 K": 1.4e+20}, "fermi_level_below_the_valence_band_top_eV": {"300 K": [0.12, 0.13, 0.18, 0.51], "600 K": [0.14, 0.14, 0.18, 0.5], "900 K": [0.15, 0.15, 0.19, 0.48]}, "conductivity_mass_in_electron_masses": {"300 K": [0.36, 0.36, 0.39, 0.68], "600 K": [0.41, 0.41, 0.43, 0.7], "900 K": [0.47, 0.47, 0.49, 0.73]}, "seebeck_mass_in_electron_masses": {"300 K": [0.48, 0.48, 0.5, 0.65], "600 K": [0.52, 0.52, 0.55, 0.67], "900 K": [0.57, 0.57, 0.59, 0.66]}, "highest_power_factor_over_relaxation_time_1e10_W_per_m_K2_s": {"300 K": 3.0, "600 K": 9.0, "900 K": 15}, "doping_at_that_power_factor_per_cm3": {"300 K": 3e+20, "600 K": 4e+20, "900 K": 6e+20}, "seebeck_coefficient_at_that_power_factor_microvolt_per_K": {"300 K": 41, "600 K": 65, "900 K": 73}, "overlap_of_these_bands_eV": 0.16}, "ground_state": {"method": "r²SCAN+rVV10", "program": "dft", "energy_above_hull_meV_per_atom": 0, "magnetic_order": "none"}, "notes_on_the_results": {"notes": ["The undoped crystal's own electrons and holes change the coefficient by 10 μV/K or more up to 10²⁰ per cm³ at 300 K, up to 10²⁰ at 600 K and up to 10²⁰ at 900 K, and the second set's often at heavier doping and lower temperature too. Those values hang on the overlap, and on giving electrons and holes the same relaxation time. r²SCAN can close a real gap. HSE06 gives these bands no gap.", "The bands have an overlap of 0.16 eV, against a gap of 0.39 eV without spin–orbit coupling. A narrow gap or an overlap can change much with the method, and these results with it.", "Within 0.3 eV of their top, the valence bands have maxima at Γ (one valley) and at Γ (one valley, 0.03 eV lower).", "The undoped values hang on the overlap, and the coefficient above all on the assumption that electrons and holes have the same relaxation time.", "The highest power factor is sought among the dopings of 10¹⁷ to 10²¹ per cm³ that give the coefficient the carriers' own sign, and leave the Fermi level within 0.5 eV of the overlap. At 300, 600 and 900 K its coefficient is under 100 μV/K in size, so the carriers' own conduction of heat would leave a poor thermoelectric."]}, "run_times": {"this_property": ["r²SCAN single point, 2 runs (10 atoms): 9 s (32 k-points) and 12 s (120 k-points) on 4 vCPUs (AMD EPYC).", "r²SCAN single point with band energies (10 atoms, 72 k-points, bands at 80 k-points): 10 s on 16 vCPUs (AMD EPYC).", "r²SCAN single point with band energies (10 atoms, 72 k-points, bands at 22 k-points): 17 s on 4 vCPUs (AMD EPYC).", "r²SCAN+SOC single point with band energies, 4 runs (10 atoms, 48 k-points): from 24 s (bands at 33 k-points) to 1.8 min (bands at 254 k-points) on 16 vCPUs (AMD EPYC), summing to 3.7 min.", "BoltzTraP2, band interpolation and Boltzmann transport (10 atoms, 9 bands, 409 irreducible k-points): 11 s on 4 vCPUs (AMD EPYC).", "BoltzTraP2, band interpolation and search for valleys (10 atoms, 9 bands, 409 irreducible k-points): 8 s on 4 vCPUs (AMD EPYC).", "Together these used 65 vCPU-minutes."]}}